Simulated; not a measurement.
{"formula": "AgCu2AsS4", "space_group": "I-42m", "property": "point defect", "of": {"defect": "As on Cu's site"}, "method": {"name": "DD-RSH-CAM supercell at one k-point, with the atoms held where r²SCAN left them after a search in PBEsol, and corrected for its size", "program": "VASP 6.6.1, with our DFT code for the band gap and the permittivities, our DFT code for the step to the valence-band top, and pydefect 0.10.1 for the correction", "known_error": "This sort of defect wasn't checked systematically, but donors' levels deeper than 0.1 eV were 0.4 eV from measured ones on average, and anion vacancies' 0.2 eV. Any check of this hybrid's levels against measurement, here or in the notes, used r²SCAN's step from the supercell's highest filled level to the valence-band top. None was repeated with the hybrid's own step, which is used here. That step is calculated in our DFT code, and is taken to be the same in VASP."}, "notes": ["Those differ slightly, which adds to the error of any difference between the runs, and can by itself fail a check.", "Charges from +4 to −2 were calculated, in a supercell of 48 atoms whose images lie 10.1 Å apart. There, at one mean-value k-point, away from Γ, VASP relaxed 23 defect structures with PBEsol, and then, with r²SCAN, the best at each charge that the defect held. A relaxation stops, often at its first step in the second functional, once it is predicted to gain under 4 meV more in the first or 8 meV in the second, and that gain is counted. One that runs out of steps may have up to 50 meV left. The size correction (after Kumagai and Oba) uses a static permittivity of 12.1 to 13.4 by axis, from our DFT code's perturbation theory with r²SCAN. That functional gives this crystal a direct gap of only 0.41 eV, so the permittivity is a rough one, from a coarse k-mesh that avoids the points of high symmetry.", "Only the nearest neighbours are listed, so longer bonds may be left out.", "The remaining notes are on the crystal's structure and ground state.", "r²SCAN puts Cu's and Ag's filled d levels too high, so such a compound's gap is typically 0.6 to 1.1 eV too narrow, and can close."], "caution": "Some of these results are doubtful; see the notes after them.", "values": {"host_band_gap_eV": 1.49, "stable_charges": [2, 0, -2], "further_charges_may_be_stable": true, "transition_levels": [{"charges": "+2/0", "above_valence_band_eV": 0.4, "below_conduction_band_eV": 1.09}, {"charges": "0/-2", "above_valence_band_eV": 1.1, "below_conduction_band_eV": 0.39}]}, "structure": {"cell": {"a": 5.53, "c": 10.172}, "sites": [["Ag", "2a", 0, 0, 0], ["Cu", "4d", 0, 0.5, 0.25], ["As", "2b", 0, 0, 0.5], ["S", "8i", 0.2265, 0.2265, 0.3661]], "relaxed_in": "r²SCAN", "starting_structure": "a calculated one from the Alexandria database"}, "ground_state": {"method": "r²SCAN", "program": "our DFT code", "energy_above_hull_meV_per_atom": 21, "magnetic_order": "none"}, "notes_on_the_results": {"notes": ["VASP then ran DD-RSH-CAM on five of the defect's structures and on the perfect cell, with the atoms held. Those are the states that were stable in r²SCAN or might become so, and the hybrid hasn't tested any other charge. The valence-band top is the perfect cell's highest level, moved by DD-RSH-CAM's own step from its k-point to the true top, and the gap of 1.5 eV is DD-RSH-CAM's by our DFT code. The step from the perfect cell's highest filled level to the valence-band top is 0.31 eV, by two DD-RSH-CAM runs in our DFT code on r²SCAN's structures: the perfect supercell at its one k-point, and the crystal's own cell on a k-mesh. Having only one k-point shifts that level, usually downwards through the exact exchange, and counting the step from it cancels that error. DD-RSH-CAM's share of exact exchange falls from 100% at short range to 8% at long range, which is the inverse of the crystal's electronic permittivity, and is half way between at 0.4 Å. In our tests DD-RSH-CAM gives Cu₂O its measured gap, but makes those of CuCl, CuBr and CuI 0.5 to 0.8 eV too wide.", "As the Fermi level rises through the gap, the defect's charge goes from +2 to 0, then −2. (+2/0) lies 0.40 eV above the valence-band top and 1.09 eV below the conduction-band bottom. It takes more than one electron at once, but there the charge +1 lies 0.02 eV higher, so near that a negative U isn't shown. (0/−2) lies 1.10 eV above the valence-band top and 0.39 eV below the conduction-band bottom. It takes more than one electron at once (negative U), and there the charge −1 lies 0.26 eV higher.", "At a charge of +2, it has 4 S at 2.40 to 2.72 Å, where Cu had 4 S at 2.29 Å. At a charge of 0, it has 2 S at 2.13 to 2.42 Å, where Cu had 4 S at 2.29 Å (of which 2 S are now 2.64 Å away), and lies 0.7 Å off the site, and 2 S atoms have moved 0.7 to 0.8 Å off their sites. At a charge of −2, it has 2 S at 2.17 to 2.23 Å and 1 As at 2.52 Å, where Cu had 4 S at 2.29 Å (of which 2 S are now 3.06 to 3.18 Å away), and lies 1.4 Å off the site, and 2 S atoms have moved 0.9 to 1.1 Å off their sites.", "At a charge of −2, DD-RSH-CAM leaves a force of 1.4 eV/Å, net of any in the perfect cell, on an atom, so that state might gain up to some tenths of an eV by relaxing.", "Not every starting structure settled in the search for a distortion that traps an electron at a charge of +2, so a lower state at a charge of +1 may have been missed."]}, "run_times": {"this_property": ["Our DFT code, r²SCAN DFPT permittivity and Born charges with their ground state (8 atoms, 245 k-points, further k-points of its own for the field's response): 35 s on 16 vCPUs (AMD EPYC).", "Our DFT code, RPA@r²SCAN dielectric matrix at one q-point with its ground state (8 atoms, 4 k-points, 649 empty bands, 150 eV screening cutoff): 12 s on 16 vCPUs (AMD EPYC).", "Our DFT code, DD-RSH-CAM single point (8 atoms, 5×5×5 k-mesh): 51 s on 16 vCPUs (AMD EPYC).", "Our DFT code, DD-RSH-CAM's screened stand-in single point with band energies (8 atoms, 5×5×5 k-mesh, bands at 1 k-point): 70 s on 16 vCPUs (AMD EPYC).", "Our DFT code, r²SCAN single point (8 atoms, 75 k-points): 4 s on 4 vCPUs (AMD EPYC 9R45).", "Our DFT code, HSE06 single point with band energies (8 atoms, 5×5×5 k-mesh, bands at 1 k-point): 59 s on 16 vCPUs (AMD EPYC).", "Our DFT code, r²SCAN single point with band energies (8 atoms, 147 k-points, bands at 4 k-points): 10 s on 4 vCPUs (AMD EPYC).", "Our DFT code, r²SCAN DFPT permittivity and Born charges with their ground state (8 atoms, 75 k-points): 13 min on 4 vCPUs (Intel Xeon Platinum 8488C).", "Our DFT code, r²SCAN DFPT Γ-point phonons with their ground state (8 atoms, 75 k-points): 22 min on 4 vCPUs (Intel Xeon 6975P-C).", "pydefect, finite-size charge corrections, 27 runs: 1 to 3 s each on 4 vCPUs, summing to 51 s.", "Our DFT code, DD-RSH-CAM single point of the perfect supercell for the step to the valence-band top (48 atoms, 1 k-point): 14 s on 16 vCPUs (Intel Xeon).", "Our DFT code, DD-RSH-CAM single point with band edges for the step to the valence-band top (8 atoms, 125 k-points): 14 s on 16 vCPUs (Intel Xeon).", "Its runs, timed or not, include those on the perfect crystal, and the semilocal search for the defect's structures."]}}